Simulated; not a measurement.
{"formula": "KNa2O(OH)", "space_group": "I4mm", "property": "point defect", "of": {"defect": "Ba on K's site"}, "method": {"name": "r²SCAN supercell at one k-point, searched from several starting structures in PBEsol, corrected for its size, and set against HSE06's band edges", "program": "VASP 6.6.1, with our DFT code for the band edges and the permittivity, and pydefect 0.10.1 for the correction"}, "notes": ["Charges from +1 to −1 were calculated, in a supercell of 54 atoms whose images lie 9.8 Å apart. There, at one mean-value k-point, away from Γ, VASP relaxed ten defect structures with PBEsol, and then, with r²SCAN, the best at each charge that the defect held. A relaxation stops, often at its first step in the second functional, once it is predicted to gain under 4 meV more in the first or 8 meV in the second, and that gain is counted. One that runs out of steps may have up to 50 meV left. The size correction (after Kumagai and Oba) uses a static permittivity of 8.2 to 14.2 by axis.", "The remaining notes are on the crystal's structure and ground state.", "The gap in r²SCAN is typically 20 to 30% too narrow, by our tests."], "caution": "Some of these results are doubtful; see the notes after them.", "values": {"host_band_gap_eV": 3.84, "stable_charges": [1, 0], "transition_levels": [{"charges": "+1/0", "above_valence_band_eV": 3.8, "below_conduction_band_eV": 0.04, "kind": "shallow donor"}], "formation_energy_with_fermi_level_at_valence_band_top_eV": {"+1": -1.8, "0": 2.01}, "formation_energy_with_fermi_level_in_mid_gap_eV": 0.12, "growth_for_these_energies": {"favours_the_defect": "most", "chemical_potentials_from_elements_at_0_K_eV": {"Ba": -1.91, "K": 0.0}, "in_equilibrium_with": ["the phases into which the crystal would decompose, in its place", "H₂ gas at 1000 K and 1 bar", "solid KOH from the Materials Project", "solid BaO from the Materials Project"]}}, "structure": {"cell": {"a": 3.901, "c": 10.448}, "sites": [["K", "2a", 0, 0, 0], ["Na", "4b", 0, 0.5, 0.2416], ["O", "2a", 0, 0, 0.364], ["O", "2a", 0, 0, 0.6302], ["H", "2a", 0, 0, 0.4601]], "relaxed_in": "r²SCAN", "starting_structure": "a calculated one, made by putting other elements into a structure from the Materials Project or the Crystallography Open Database and relaxing it with the learned potential PET-OMat"}, "ground_state": {"method": "r²SCAN", "program": "our DFT code", "energy_above_hull_meV_per_atom": 41, "magnetic_order": "none"}, "notes_on_the_results": {"notes": ["Aligned by the mean electrostatic potential, HSE06's valence-band top lies 0.73 eV below r²SCAN's, and its conduction-band bottom 0.13 eV above r²SCAN's, whose gap is 2.98 eV with the supercell's settings. Unless it is said below, a deep level stays put while those edges move, so its depth changes by that edge's shift.", "The level (+1/0) is shallow: no deeper state of its electron was found by a search that began in PBEsol, and a hydrogen-like model with a calculated band mass of 0.41 free-electron masses binds it by roughly 0.04 eV.", "At a charge of +1, it has 4 H at 2.85 Å, 8 O at 2.87 to 3.17 Å, 8 Na at 3.20 to 3.49 Å and 4 K at 3.96 Å, where K had 4 H at 2.79 Å, 8 O at 3.08 to 3.10 Å, 8 Na at 3.19 to 3.33 Å and 4 K at 3.90 Å.", "These energies put the crystal 41 meV per atom above its competing phases of other formulas, so it is taken as level with them, which narrows the chemical potentials' range or fixes them.", "At a charge of −1 the extra electrons spread widely from each of the search's usual starting structures that settled in PBEsol, whose conduction band lies too low. So four distorted starting structures were relaxed again at a k-point where that band lies 0.88 eV higher. None gave a settled structure with those electrons localised in the gap. A DX centre isn't ruled out.", "H₂ and O₂ are taken as no richer than at 1000 K and 1 bar, and all else is at 0 K. With the Fermi level less than 1.80 eV above the valence-band top its energy is below zero, so it would form until it had pushed the Fermi level back.", "Only the nearest neighbours are listed, so longer bonds may be left out. HSE06 often makes so wide a gap too narrow, by a few tenths of an eV or, in the widest, by over 2 eV, so levels may lie further from one edge or both than is given, and one just inside the true gap may be missed. The edges' error also passes into the formation energies of charged states, and of those with a shallow or localised carrier."], "on_the_method": {"known_error": "Twenty donors' levels were 0.15 eV from measured ones on average, but the seven deeper than 0.1 eV were 0.4 off and the worst 1.4; formation energies were 0.5 eV off for Schottky and Frenkel pairs, nearly all in halides, and a like calculation of neutral oxygen vacancies was 0.8 eV off."}}, "run_times": {"this_property": ["Our DFT code, r²SCAN single point (6 atoms, 128 k-points): 5 s on 4 vCPUs (Intel Xeon).", "Our DFT code, HSE06 single point with band energies, 2 runs (6 atoms, 147 k-points): 2.6 min (bands at 2 k-points) and 2.7 min (bands at 1 k-point) on 16 vCPUs (Intel Xeon).", "Our DFT code, r²SCAN single point with band energies (6 atoms, 243 k-points, bands at 4 k-points): 5 s on 4 vCPUs (Intel Xeon).", "Our DFT code, r²SCAN DFPT Γ-point phonons, permittivity and Born charges with their ground state (6 atoms, 128 k-points, further k-points of its own for the field's response): 17 s on 4 vCPUs (Intel Xeon).", "pydefect, finite-size charge corrections, 9 runs: 2 to 3 s each on 4 vCPUs (AMD EPYC), summing to 25 s.", "Its runs, timed or not, include those on the perfect crystal, and any on an element, but not those behind its hull of competing phases."]}}